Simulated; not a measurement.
{"formula": "Cu2Ga2Se3S", "space_group": "C2", "property": "point defect", "of": {"defect": "F on S's site"}, "method": {"name": "r²SCAN supercell at one k-point, searched from several starting structures in PBEsol, corrected for its size, and set against HSE06's band edges", "program": "VASP 6.6.1, with our DFT code for the band edges and the permittivity, and pydefect 0.10.1 for the correction", "known_error": "Twenty donors' levels were 0.15 eV from measured ones on average, but the seven deeper than 0.1 eV were 0.4 off and the worst 1.4; formation energies were 0.5 eV off for Schottky and Frenkel pairs, nearly all in halides, and a like calculation of neutral oxygen vacancies was 0.8 eV off."}, "notes": ["Charges from +1 to −1 were calculated, in a supercell of 48 atoms whose images lie 10.3 Å apart. There, at one mean-value k-point, away from Γ, VASP relaxed nine defect structures with PBEsol, and then, with r²SCAN, the best at each charge that the defect held. A relaxation stops, often at its first step in the second functional, once it is predicted to gain under 4 meV more in the first or 8 meV in the second, and that gain is counted. One that runs out of steps may have up to 50 meV left. The size correction (after Kumagai and Oba) uses a static permittivity of 11.0 to 11.8 by axis.", "F₂ is taken as no richer than at 1000 K and 1 bar, and all else is at 0 K.", "Only the nearest neighbours are listed, so longer bonds may be left out.", "The remaining notes are on the crystal's structure and ground state.", "r²SCAN puts Cu's and Ag's filled d levels too high, so such a compound's gap is typically 0.6 to 1.1 eV too narrow, and can close."], "values": {"host_band_gap_eV": 1.54, "stable_charges": [1, -1], "transition_levels": [{"charges": "+1/-1", "above_valence_band_eV": 1.09, "below_conduction_band_eV": 0.45}], "formation_energy_with_fermi_level_at_valence_band_top_eV": {"+1": 0.81, "0": 2.19, "-1": 2.99}, "formation_energy_with_fermi_level_in_mid_gap_eV": 1.58, "growth_for_these_energies": {"favours_the_defect": "most", "chemical_potentials_from_elements_at_0_K_eV": {"F": -3.71, "S": -1.19}, "in_equilibrium_with": ["elemental Cu", "solid CuGaSe₂ from the Materials Project", "solid GaF₃ from the Materials Project", "solid GaSe from the Materials Project"]}}, "structure": {"cell": {"a": 12.236, "b": 5.542, "c": 5.526, "beta": 116.53}, "sites": [["Cu", "4c", 0.1177, 0, 0.8518], ["Ga", "4c", 0.1232, 0.4804, 0.3787], ["Se", "2a", 0, 0.7396, 0], ["Se", "4c", 0.2502, 0.735, 0.7568], ["S", "2b", 0, 0.2409, 0.5]], "relaxed_in": "r²SCAN", "starting_structure": "a calculated one from the Open Quantum Materials Database"}, "ground_state": {"method": "r²SCAN", "program": "our DFT code", "energy_above_hull_meV_per_atom": 4, "magnetic_order": "none"}, "notes_on_the_results": {"notes": ["Aligned by the mean electrostatic potential, HSE06's valence-band top lies 0.61 eV below r²SCAN's, and its conduction-band bottom 0.20 eV above r²SCAN's, whose gap is 0.73 eV with the supercell's settings. Unless it is said below, a deep level stays put while those edges move, so its depth changes by that edge's shift.", "The level (+1/−1) takes more than one electron at once (negative U), and there the charge 0 lies 0.29 eV higher.", "At a charge of +1, it has 2 Ga at 1.98 Å, where S had 2 Cu at 2.27 Å and 2 Ga at 2.32 Å (of which 2 Cu are now 3.45 to 3.55 Å away), and lies 0.8 Å off the site, and 2 Cu atoms have moved 0.7 Å away from the defect's site. At a charge of −1, it has 2 Ga at 1.86 to 2.52 Å and 1 Cu at 2.33 Å, where S had 2 Cu at 2.27 Å and 2 Ga at 2.32 Å (of which 1 Cu is now 3.11 Å away), and lies 1.1 Å off the site, and one Ga atom has moved 1.1 Å towards the defect's site.", "These energies put the crystal 4 meV per atom above its competing phases of other formulas, which is within the functional's error, so it is taken as level with them, which narrows the chemical potentials' range or fixes them.", "The following capture's numbers are only for information, and aren't settled, since its level may in truth be shallow. At a charge of −1 the defect can capture a hole from the valence-band top, which frees 0.80 eV. The atoms then move, by 16.1 amu^½ Å in mass-weighted distance, and give 0.19 eV to phonons, so the emission peaks at 0.61 eV. Of that relaxation, 0.03 eV is the correction for the cell's size, mostly for the ions' polarisation beyond it. The motion and its forces are only those within the cell. By the forces that set off that motion, the phonons' mean energy is 11 meV, and so the Huang–Rhys factor is 16. That makes the band 0.11 eV wide at half its height in the cold, and 0.23 eV at 300 K. The two states' parabolas cross 0.51 eV up, which is the classical barrier to capture without light. Any error in HSE06's gap passes into these energies. This capture is at the level (0/−1), 0.80 eV above the valence-band top and 0.74 eV below the conduction-band bottom. That isn't among the levels above, since the state at a charge of 0 misses being stable by 0.29 eV where it comes nearest. In that state, with one unpaired electron and 51% of the atoms' spin on one Ga and one Se, it has 2 Ga at 1.85 to 2.22 Å, where S had 2 Cu at 2.27 Å and 2 Ga at 2.32 Å (of which 2 Cu are now 3.14 to 3.17 Å away), and lies 0.7 Å off the site."]}, "run_times": {"this_property": ["Our DFT code, r²SCAN single point (8 atoms, 60 k-points): 14 s on 4 vCPUs (AMD EPYC).", "Our DFT code, HSE06 single point (8 atoms, 5×5×5 k-mesh): 1.7 min on 16 vCPUs (AMD EPYC).", "Our DFT code, r²SCAN single point with band energies (8 atoms, 135 k-points, bands at 4 k-points): 16 s on 4 vCPUs (AMD EPYC).", "Our DFT code, r²SCAN DFPT Γ-point phonons, permittivity and Born charges with their ground state (8 atoms, 245 k-points, further k-points of its own for the field's response): 2.4 min on 16 vCPUs (AMD EPYC).", "pydefect, finite-size charge corrections, 10 runs: 1 to 4 s each on 4 vCPUs (AMD EPYC), summing to 22 s.", "Its runs, timed or not, include those on the perfect crystal, and any on an element, but not those behind its hull of competing phases."]}}